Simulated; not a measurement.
{"stack_from_the_bottom_up": "W(110) | about 7.5 B atoms per nm² | W(110)", "subject": "The electrical resistance and the adhesion of a join that holds foreign atoms, such as an etch, a precursor or the air leaves, as at the floor of a via in a chip's wiring.", "series": ["Conductors on both sides of about 7.5 B atoms per nm² (what changes is the conductor)", "B between two crystals of W(110) (what changes is its amount)", "About 7.5 foreign atoms per nm² between two crystals of W(110) (what changes is their element)"], "method": {"structure": "Plane-wave PAW r²SCAN in our DFT code, at 0 K, with a smooth cutoff centred on 450 eV and no spin–orbit coupling. The slab has 83 atoms and 57 Å², with vacuum beyond it and a dipole correction. Its crystals share one plane lattice, at which each bulk was relaxed along the normal. Each lead's outer planes keep that bulk's spacing, and the upper ones move as one block. The rest was relaxed with 14 k-points in the plane and 0.2 eV of Gaussian smearing, without spin.", "search": "The learned potentials PET-MAD-XS and PET-MAD proposed forms, in 1,440 relaxations and short anneals. Those varied each crystal's translation and twin, the foreign atoms' places, and the number of each lead's atoms at its face (by whole formula units), which come from or go to its bulk. 2 of 4 independent searches ended within 0.01 J/m² of PET-MAD's lowest. r²SCAN relaxed 10 forms, and the lowest that kept both leads' crystals whole is given. The faces, their orientation and the repeat were chosen, and the foreign atoms were kept at the join and from forming a gas's molecules, so their loss wasn't tried.", "resistance": "Landauer transmission at zero bias between two semi-infinite perfect crystals, from plane-wave PAW DFT in our DFT code, in r²SCAN, PBEsol, LAK (the meta-GGA of Lebeda, Aschebrock and Kümmel) and PBEsol+SOC (with spin–orbit coupling), all on one structure. The junction's potential comes from a slab of 163 atoms, with about 15 Å or more of each crystal, k-points that span 38 Å or more, a Gaussian smearing of 0.1 eV and no search for lower electronic states. Each crystal's potential comes from a bulk run of its own. The plane waves fade out smoothly around 330 eV in r²SCAN, 330 eV in PBEsol, 570 eV in LAK and 330 eV in PBEsol+SOC. The conductance per area, G, is averaged over the electrons' energies at 300 K, with the atoms at rest, and is summed over 100 inequivalent k-points in r²SCAN, on a fixed mesh of 14×14. With G₁ and G₂ the perfect crystals' ballistic conductances, the specific resistance is 1/G − (1/G₁ + 1/G₂)/2, a formula that takes the arriving electrons' directions to be randomised. 1 fΩ m² is 10⁻¹⁵ Ω m².", "adhesion": "The work of separation is the least that was found for a cut at the join, with the foreign atoms free to take any place on either face, so a fast crack may need more. The leads' atoms only relax after each such move, though that can rebuild a face. None comes from or goes to the bulk on parting, so the faces keep any vacancies of the join. The potentials relaxed 810 partings, and r²SCAN their best 5. Those came from two independent searches, whose works differed by 0.09 J/m² (1.5%). They tried other places for the foreign atoms only in cuts that ran among them or within about a plane of the nearest, though then from any depth, and only relaxed the other cuts. Each half keeps the stack's plane lattice, and was shaken and relaxed by r²SCAN, with no other search for reconstructions. The energies are single points with 30 k-points and 0.15 eV of smearing, extrapolated to none, each with a search for lower electronic states, which tries other magnetic orders in r²SCAN only. PBEsol and RPBE use r²SCAN's structures, scaled evenly to their own mean volume of the two leads."}, "checks_and_errors": {"resistance": "This method missed its lab check. On sharp joins of 27 pairs of elemental metals, the main method differed from the resistances measured in cold, mostly sputtered multilayers by a factor of 1.8 on average, with 16 too high, and several off by over threefold. A magnet counted by a quarter of the sum of its two spins' resistances. Without the 4 pairs that mix most in those samples the mean factor was 1.6. Where two pairs' measurements differ by over 75%, it ordered them rightly 83% of the time. Through a layer of h-BN it was many orders of magnitude under the one measurement, whose transferred sheet may not have been in clean contact. We found no usable measurement for a conducting liner, a residue or a compound's join. As a second code, SIESTA with TBtrans repeated 88 of our smaller junctions in PBEsol, on the same structures and by the same formula. Of those, 53 had a liner or residue, and 81 were drawn at random. It gave no result on 2 more. It hadn't finished 2 more. Our DFT code's whole resistance differed from SIESTA's by a median 1.9%, and by at most 17%.", "adhesion": "Works of adhesion missed our lab check, on 12 similar pairs, nearly all with Cu. Clean cells at 0 K differed from the measurements, most of which were made hot, by 99% of their size on average (10 too high).", "our_tests_of_these_stacks": "In 12 stacks, longer leads with refined k-points moved the resistance by under 4%, but by 9% through graphene. In eight, denser k-points moved the work by under 1%. The structure is far less sure. Nearly tied forms have differed twofold in resistance. In ten such joins a repeat of 1.6 to 2 times the area, with nearly the same amount, changed the resistance by a median 11% and by up to 33%. It changed the work by a median 11% and by up to 43%, except that the weakest join's doubled. Those changes include any misses of the searches. In 12 drawn at random, a search of twice the effort from another seed ended over 0.01 J/m² lower twice and higher twice, by up to 0.09 J/m² (about 4% of a typical work). ", "limits": "A join with foreign atoms is in the lowest form that was found with the conductors' faces free to rearrange, and not as a process would leave it. Leads of one conductor are aligned or twinned, so their clean join has no ordinary grain boundary and little or no resistance, whereas two conductors' has its own. The repeat is too small for wide islands. Semilocal functionals can make an oxide or a halide conduct too well."}, "layers_in_r²SCAN": {"lower W": {"crystal": "bcc", "surface_cells": 8, "principal_strains_in_the_plane_percent": [0.0, 0.0], "strain_along_the_normal_percent": 0.0}, "B": {"atoms": {"B": 4}, "atoms_per_nm2": 7.0, "range_of_their_heights_A": 1.75}, "upper W": {"crystal": "bcc", "surface_cells": 8, "principal_strains_in_the_plane_percent": [0.0, 0.0], "strain_along_the_normal_percent": 0.0, "least_angle_between_its_closest_rows_and_those_of_the_crystal_below_deg": 0}, "the_conductor's_atoms_at_the_join_beyond_two_perfect_faces": -1}, "resistance": {"by_method": {"r²SCAN": {"specific_resistance_fOhm_m2": 0.498, "conductance_per_fOhm_m2": 0.5724, "perfect_crystal's_ballistic_conductance_per_fOhm_m2": 0.8, "percent_of_channels_reflected": 28.5, "change_in_the_resistance_on_every_other_k_point_percent": 2.1}, "PBEsol": {"specific_resistance_fOhm_m2": 0.474, "conductance_per_fOhm_m2": 0.6263, "perfect_crystal's_ballistic_conductance_per_fOhm_m2": 0.89, "percent_of_channels_reflected": 29.7, "change_in_the_resistance_on_every_other_k_point_percent": 2.7}, "LAK": {"specific_resistance_fOhm_m2": 0.511, "conductance_per_fOhm_m2": 0.5155, "perfect_crystal's_ballistic_conductance_per_fOhm_m2": 0.7, "percent_of_channels_reflected": 26.3, "program's_estimate_of_the_k_sum's_error_in_the_conductance_percent": 0.7}, "PBEsol+SOC": {"specific_resistance_fOhm_m2": 0.58, "conductance_per_fOhm_m2": 0.5211, "perfect_crystal's_ballistic_conductance_per_fOhm_m2": 0.747, "percent_of_channels_reflected": 30.2, "change_in_the_resistance_on_every_other_k_point_percent": -2.1}}, "range_across_methods_as_percent_of_their_mean": 20.6, "what_it_adds_to_a_via_of_10_by_10_nm_in_r²SCAN_ohm": 4.98}, "adhesion": {"the weakest cut": {"work_of_separation_J_m2": {"r²SCAN": 6.18, "PBEsol": 6.37, "RPBE": 5.42}, "B_atoms_on_each_half": {"lower": 0, "upper": 4}, "outer_layers_of_each_relaxed_half_ending_at_its_face": {"lower": "8 W / 8 W", "upper": "8 W / 2 B / 7 W + 2 B"}, "work_functions_of_the_parted_faces_in_r²SCAN_eV": {"lower half": 4.83, "upper half": 4.85}}}, "other_low_forms": [{"r²SCAN_energy_over_the_given_form_J_m2": 0.022, "r²SCAN_specific_resistance_fOhm_m2": 0.633}, {"r²SCAN_energy_over_the_given_form_J_m2": 0.126, "r²SCAN_specific_resistance_fOhm_m2": 0.654}], "with_copper_for_comparison": {"Cu(111) | about 7.5 B atoms per nm² | Cu(111)": {"specific_resistance_fOhm_m2": {"r²SCAN": 0.353, "PBEsol": 0.345, "LAK": 0.369}, "work_of_separation_J_m2": {"r²SCAN": 2.71, "PBEsol": 2.92, "RPBE": 1.92}, "notes": ["On parting, 10 Cu of the leads moved by over 1 Å (up to 1.4), and the work includes whatever that rebuilding gains."]}}, "bonds_and_charges_in_r²SCAN": {"B": {"its_atoms": {"B": {"atoms": 4, "mean_bader_charge_e": -0.79}}, "their_neighbours": {"B-B": {"shortest_A": 1.69, "within_2.02_A": {"for_each_atom": 2.0, "mean_A": 1.69}}, "B-W": {"shortest_A": 2.15, "within_2.75_A": {"for_each_atom": 5.0, "mean_A": 2.24}}}, "the_leads'_atoms_within_its_range_of_heights": {"W": {"atoms": 7, "mean_bader_charge_e": 0.22}}, "the_leads'_atoms_that_it_touches_beyond_that_range": {"W": {"atoms": 6, "mean_bader_charge_e": 0.26}}}, "the leads' deeper relaxed planes": {"lower W": {"W": {"atoms": 16, "mean_bader_charge_e": 0.01}}, "upper W": {"W": {"atoms": 13, "mean_bader_charge_e": 0.01}}}, "net_bader_charge_e_per_nm2": {"B": -5.5}}, "notes": ["From the bottom up, the repeat's layers of atoms around the B are 8 W / 8 W / 1 B / 7 W + 2 B / 1 B / 8 W / 8 W, with 2.2, 1.4, 0.9, 0.9, 1.4 and 2.2 Å between their mean heights. Those foreign atoms have 4 bonds to each other. The plane there that the fewest bonds between the leads' atoms cross has 86% as many as in the lower crystal, counting a bond as fading from 2.83 to 3.16 Å.", "On parting, 1 W of the leads moved by over 1 Å (up to 1.4), and the work includes whatever that rebuilding gains."], "structure": {"about": "The relaxed slab. Its first 16 atoms and its next 16 are perfect crystal, which the lower and the upper lead continue.", "cell_A": [[7.7624, 0.0, 0.0], [2.5875, 7.3185, 0.0], [0.0, 0.0, 34.0]], "atoms_A": [["W", 5.175, 3.659, 8.741], ["W", 5.175, 6.404, 8.741], ["W", 2.587, 1.83, 8.741], ["W", 2.587, 4.574, 8.741], ["W", 0.0, 0.0, 8.741], ["W", 7.762, 2.744, 8.741], ["W", 7.762, 5.489, 8.741], ["W", 5.175, 0.915, 8.741], ["W", 6.469, 4.574, 6.5], ["W", 3.881, 0.0, 6.5], ["W", 3.881, 2.744, 6.5], ["W", 3.881, 5.489, 6.5], ["W", 1.294, 0.915, 6.5], ["W", 1.294, 3.659, 6.5], ["W", 9.056, 6.404, 6.5], ["W", 6.469, 1.83, 6.5], ["W", 3.938, 5.412, 24.528], ["W", 3.938, 2.667, 24.528], ["W", 6.525, 7.241, 24.528], ["W", 6.525, 4.497, 24.528], ["W", 6.525, 1.752, 24.528], ["W", 9.113, 6.327, 24.528], ["W", 1.35, 3.582, 24.528], ["W", 1.35, 0.838, 24.528], ["W", 5.232, 6.327, 26.768], ["W", 5.232, 3.582, 26.768], ["W", 5.232, 0.838, 26.768], ["W", 7.819, 5.412, 26.768], ["W", 7.819, 2.667, 26.768], ["W", 2.644, 7.241, 26.768], ["W", 2.644, 4.497, 26.768], ["W", 2.644, 1.752, 26.768], ["W", 1.298, 0.898, 15.488], ["W", 1.316, 3.649, 15.509], ["W", 9.002, 6.481, 15.369], ["W", 6.475, 1.832, 15.475], ["W", 6.483, 4.565, 15.484], ["W", 3.879, -0.003, 15.476], ["W", 3.907, 2.708, 15.459], ["W", 3.887, 5.467, 15.509], ["W", 2.583, 1.831, 13.232], ["W", 2.59, 4.572, 13.227], ["W", 0.013, 0.003, 13.215], ["W", 7.765, 2.74, 13.226], ["W", 7.756, 5.479, 13.215], ["W", 5.169, 0.925, 13.213], ["W", 5.175, 3.664, 13.232], ["W", 5.179, 6.402, 13.226], ["W", 3.88, 2.747, 10.989], ["W", 3.882, 5.488, 10.987], ["W", 1.297, 0.916, 10.986], ["W", 1.295, 3.659, 10.986], ["W", 9.056, 6.404, 10.984], ["W", 6.469, 1.831, 10.989], ["W", 6.467, 4.572, 10.986], ["W", 3.881, 0.001, 10.988], ["W", 7.668, 2.619, 17.751], ["W", 5.327, 6.451, 17.753], ["W", 2.613, 1.825, 17.75], ["W", 5.203, 0.876, 17.752], ["W", 7.822, 5.435, 17.758], ["W", 5.173, 3.636, 17.749], ["W", 2.618, 7.245, 17.758], ["W", 1.348, 3.606, 20.003], ["W", 1.347, 0.852, 20.026], ["W", 3.915, 5.42, 20.003], ["W", 3.995, 2.587, 20.143], ["W", 6.518, 7.237, 20.037], ["W", 6.514, 4.505, 20.029], ["W", 6.531, 1.757, 20.036], ["W", 9.087, 6.363, 20.055], ["W", 2.644, 4.498, 22.281], ["W", 2.632, 1.749, 22.292], ["W", 5.232, 6.331, 22.284], ["W", 5.238, 3.591, 22.292], ["W", 5.24, 0.827, 22.296], ["W", 7.819, 5.404, 22.276], ["W", 7.816, 2.667, 22.284], ["W", 2.65, 7.238, 22.276], ["B", 3.109, 3.839, 18.63], ["B", 2.125, 5.23, 16.882], ["B", 3.566, 5.206, 17.756], ["B", 1.667, 3.864, 17.756]]}, "run_times": ["r²SCAN relaxation of a bulk crystal, in our DFT code (1 atoms): 5 s on 8 vCPUs (AMD EPYC).", "r²SCAN relaxation of the bulk crystals on their common plane lattice, in our DFT code (1 atoms): 11 s on 16 vCPUs (AMD EPYC).", "search for the stack's forms with the learned potentials PET-MAD-XS and PET-MAD, 4 runs (83 atoms): 1,267 to 2,076 s each on 16 vCPUs (Intel Xeon).", "r²SCAN relaxation of the stack, in our DFT code, 10 runs (82 to 83 atoms): 262 to 1,136 s each on 16 vCPUs (AMD EPYC, Intel Xeon).", "r²SCAN single point of a strained bulk crystal, in our DFT code (1 atoms): 15 s on 16 vCPUs (AMD EPYC).", "r²SCAN single point, in our DFT code, 5 runs (40 to 83 atoms): 332 to 2,039 s each on 16 vCPUs (AMD EPYC, Intel Xeon).", "search for the weakest cut with the learned potentials PET-MAD-XS and PET-MAD, 2 runs (83 atoms): 121 to 176 s each on 16 vCPUs (AMD EPYC).", "r²SCAN relaxation of one of the parted halves, in our DFT code, 10 runs (32 to 51 atoms): 30 to 140 s each on 16 vCPUs (AMD EPYC, Intel Xeon).", "PBEsol relaxation of a bulk crystal, in our DFT code (1 atoms): 4 s on 8 vCPUs (AMD EPYC).", "PBEsol single point, in our DFT code, 3 runs (40 to 83 atoms): 210 to 825 s each on 16 vCPUs (AMD EPYC, Intel Xeon).", "RPBE relaxation of a bulk crystal, in our DFT code (1 atoms): 5 s on 8 vCPUs (AMD EPYC).", "RPBE single point, in our DFT code, 3 runs (40 to 83 atoms): 161 to 834 s each on 16 vCPUs (AMD EPYC, Intel Xeon).", "r²SCAN transmission in our DFT code, 3 runs (163 atoms): 67 to 79 s each on one H100.", "PBEsol transmission in our DFT code (163 atoms): 72 s on one H100.", "LAK transmission in our DFT code, 2 runs (163 atoms): 101 to 393 s each on one H100.", "PBEsol+SOC transmission in our DFT code (163 atoms): 322 s on one H100."]}